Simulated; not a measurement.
{"formula": "K2Mn3(HPO3)4", "space_group": "R-3m", "property": "band gap", "method": {"name": "HSE06, without phonons or spin–orbit coupling", "program": "dft", "known_error": "We have no test on such salts of divalent manganese, and in our tests on ten ionic halides without moments, to which it gave 4 to 6 eV, HSE06 was 1.1 to 2.6 eV narrower than the measured band gap."}, "notes": ["Whether the gap is direct is judged in the zone of the magnetic cell, which is twice as large as the crystal's primitive cell and folds its bands.", "Excitations within a partly filled d shell can absorb light far below this gap.", "The remaining notes are on the crystal's structure and ground state.", "r²SCAN+U can choose the wrong magnetic order, or give one to a crystal that really has none."], "structure": {"cell": {"a": 5.452, "c": 35.162}, "sites": [["K", "6c", 0, 0, 0.1868], ["Mn", "3a", 0, 0, 0], ["Mn", "6c", 0, 0, 0.0847], ["H", "6c", 0, 0, 0.3438], ["H", "6c", 0, 0, 0.4019], ["P", "6c", 0, 0, 0.304], ["P", "6c", 0, 0, 0.4417], ["O", "18h", 0.1547, 0.8453, 0.5455], ["O", "18h", 0.1564, 0.8436, 0.7077]], "relaxed_in": "r²SCAN+U (U = 1.7 eV on Mn)", "starting_structure": "a measured one from the Crystallography Open Database"}, "values": {"band_gap_eV": 5.85, "gap_type": "direct", "least_direct_gap_eV": 5.85, "sizes_of_the_largest_moments_within_atomic_spheres_μB": {"Mn": 4.32}}, "ground_state": {"method": "r²SCAN+U", "program": "dft", "energy_above_hull_meV_per_atom": 0, "band_gap_eV": 4.76, "magnetic_order": "antiferromagnetic"}, "run_times": {"this_property": ["HSE06 single point with band energies (50 atoms, 12 k-points, bands at 7 k-points, spin-polarised): 66 s on 32 vCPUs (AMD EPYC)."]}}